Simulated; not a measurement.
{"formula": "RbLaF4", "space_group": "Pnma", "property": "infrared spectrum", "method": {"name": "r²SCAN, from the harmonic vibrations at Γ and the Born charges", "program": "dft", "known_error": "In our tests of r²SCAN on 200 measured infrared and Raman lines of 41 crystals, half of the frequencies were within 1.6% and nine in ten within 7%, soft ones worst, but no intensity was compared with a measurement."}, "notes": ["By symmetry, the optical modes are 12Ag + 6B1g + 12B2g + 6B3g, seen in Raman spectra alone; 11B1u + 5B2u + 11B3u, seen in infrared spectra alone; and 6Au, seen in neither.", "Only a few kinds of bond are examined in naming a mode's motion, so it may also stretch others.", "The lines are at their harmonic, transverse frequencies. Stability away from Γ wasn't calculated. Intensities are areas, averaged over directions and for a mole of the formula as it's written. A relative one has the largest as 100, and is null where symmetry forbids the line. Brackets give the direction of the field that is absorbed. Only the main shares of the kinetic energy are given.", "The remaining notes are on the crystal's structure and ground state.", "The gap of a halide in r²SCAN is typically 25 to 35% too narrow, by our tests."], "caution": "Some of these results are doubtful; see the notes after them.", "values": {"infrared_active_lines": 27, "strongest_line_cm-1": 211, "its_intensity_km_per_mol": 323, "total_intensity_km_per_mol": 1457, "highest_polar_longitudinal_frequency_cm-1": 411, "lines": [{"frequency_cm-1": 35, "symmetry": "Au", "relative_intensity": null, "raman_active": false, "kinetic_energy": "La 70%, F 30%"}, {"frequency_cm-1": 40, "symmetry": "B1u (∥ c)", "relative_intensity": 0, "raman_active": false, "kinetic_energy": "La 65%, F 26%"}, {"frequency_cm-1": 44, "symmetry": "B1g", "relative_intensity": null, "raman_active": true, "kinetic_energy": "Rb 86%"}, {"frequency_cm-1": 59, "symmetry": "B3g", "relative_intensity": null, "raman_active": true, "kinetic_energy": "Rb 100%"}, {"frequency_cm-1": 59, "symmetry": "Au", "relative_intensity": null, "raman_active": false, "kinetic_energy": "Rb 100%"}, {"frequency_cm-1": 61, "symmetry": "B2u (∥ b)", "relative_intensity": 1, "raman_active": false, "kinetic_energy": "Rb 67%, La 24%"}, {"frequency_cm-1": 62, "symmetry": "Ag", "relative_intensity": null, "raman_active": true, "kinetic_energy": "Rb 73%, F 18%"}, {"frequency_cm-1": 65, "symmetry": "B3u (∥ a)", "relative_intensity": 0, "raman_active": false, "kinetic_energy": "La 62%, F 32%"}, {"frequency_cm-1": 83, "symmetry": "B2g", "relative_intensity": null, "raman_active": true, "kinetic_energy": "Rb 55%, La 26%, F 19%"}, {"frequency_cm-1": 89, "symmetry": "B3u (∥ a)", "relative_intensity": 0, "raman_active": false, "kinetic_energy": "Rb 68%, F 17%, La 15%"}, {"frequency_cm-1": 90, "symmetry": "Ag", "relative_intensity": null, "raman_active": true, "kinetic_energy": "Rb 71%, La 22%"}, {"frequency_cm-1": 92, "symmetry": "B3g", "relative_intensity": null, "raman_active": true, "kinetic_energy": "La 87%"}, {"frequency_cm-1": 95, "symmetry": "B1g", "relative_intensity": null, "raman_active": true, "kinetic_energy": "La 82%"}, {"frequency_cm-1": 109, "symmetry": "B1u (∥ c)", "relative_intensity": 10, "raman_active": false, "kinetic_energy": "Rb 60%, F 31%"}, {"frequency_cm-1": 109, "symmetry": "B3u (∥ a)", "relative_intensity": 1, "raman_active": false, "kinetic_energy": "Rb 77%, La 18%"}, {"frequency_cm-1": 111, "symmetry": "B2g", "relative_intensity": null, "raman_active": true, "kinetic_energy": "Rb 65%, La 21%"}, {"frequency_cm-1": 121, "symmetry": "Ag", "relative_intensity": null, "raman_active": true, "kinetic_energy": "La 47%, Rb 30%, F 23%"}, {"frequency_cm-1": 135, "symmetry": "B1u (∥ c)", "relative_intensity": 2, "raman_active": false, "kinetic_energy": "Rb 85%"}, {"frequency_cm-1": 135, "symmetry": "B2g", "relative_intensity": null, "raman_active": true, "kinetic_energy": "Rb 47%, La 39%"}, {"frequency_cm-1": 150, "symmetry": "B3u (∥ a)", "relative_intensity": 12, "raman_active": false, "kinetic_energy": "F 83%, Rb 16%"}, {"frequency_cm-1": 151, "symmetry": "Ag", "relative_intensity": null, "raman_active": true, "kinetic_energy": "F 54%, La 25%, Rb 21%"}, {"frequency_cm-1": 156, "symmetry": "B2g", "relative_intensity": null, "raman_active": true, "kinetic_energy": "F 41%, La 38%, Rb 20%"}, {"frequency_cm-1": 160, "symmetry": "B1u (∥ c)", "relative_intensity": 1, "raman_active": false, "kinetic_energy": "F 77%, Rb 16%"}, {"frequency_cm-1": 180, "symmetry": "Ag", "relative_intensity": null, "raman_active": true, "kinetic_energy": "F 56%, La 43%"}, {"frequency_cm-1": 180, "symmetry": "Au", "relative_intensity": null, "raman_active": false, "kinetic_energy": "F 91%", "motion": "stretches La–F"}, {"frequency_cm-1": 180, "symmetry": "B2u (∥ b)", "relative_intensity": 46, "raman_active": false, "kinetic_energy": "F 88%", "motion": "stretches La–F"}, {"frequency_cm-1": 189, "symmetry": "Au", "relative_intensity": null, "raman_active": false, "kinetic_energy": "F 83%, La 16%"}, {"frequency_cm-1": 190, "symmetry": "B2u (∥ b)", "relative_intensity": 90, "raman_active": false, "kinetic_energy": "F 83%"}, {"frequency_cm-1": 190, "symmetry": "B3g", "relative_intensity": null, "raman_active": true, "kinetic_energy": "F 93%"}, {"frequency_cm-1": 190, "symmetry": "B1g", "relative_intensity": null, "raman_active": true, "kinetic_energy": "F 89%"}, {"frequency_cm-1": 193, "symmetry": "B2g", "relative_intensity": null, "raman_active": true, "kinetic_energy": "F 60%, La 32%"}, {"frequency_cm-1": 198, "symmetry": "B3u (∥ a)", "relative_intensity": 0, "raman_active": false, "kinetic_energy": "F 94%"}, {"frequency_cm-1": 205, "symmetry": "B1u (∥ c)", "relative_intensity": 16, "raman_active": false, "kinetic_energy": "F 86%"}, {"frequency_cm-1": 207, "symmetry": "B2g", "relative_intensity": null, "raman_active": true, "kinetic_energy": "F 96%", "motion": "stretches La–F"}, {"frequency_cm-1": 208, "symmetry": "Ag", "relative_intensity": null, "raman_active": true, "kinetic_energy": "F 93%", "motion": "stretches La–F"}, {"frequency_cm-1": 211, "symmetry": "B3u (∥ a)", "relative_intensity": 100, "raman_active": false, "kinetic_energy": "F 77%, La 22%", "motion": "stretches La–F"}, {"frequency_cm-1": 211, "symmetry": "B1u (∥ c)", "relative_intensity": 0, "raman_active": false, "kinetic_energy": "F 81%, La 18%"}, {"frequency_cm-1": 214, "symmetry": "B2u (∥ b)", "relative_intensity": 0, "raman_active": false, "kinetic_energy": "F 99%", "motion": "stretches La–F"}, {"frequency_cm-1": 215, "symmetry": "Au", "relative_intensity": null, "raman_active": false, "kinetic_energy": "F 99%", "motion": "stretches La–F"}, {"frequency_cm-1": 224, "symmetry": "Ag", "relative_intensity": null, "raman_active": true, "kinetic_energy": "F 83%, La 16%"}, {"frequency_cm-1": 228, "symmetry": "B3g", "relative_intensity": null, "raman_active": true, "kinetic_energy": "F 100%", "motion": "stretches La–F"}, {"frequency_cm-1": 228, "symmetry": "B1g", "relative_intensity": null, "raman_active": true, "kinetic_energy": "F 99%", "motion": "stretches La–F"}, {"frequency_cm-1": 232, "symmetry": "B2g", "relative_intensity": null, "raman_active": true, "kinetic_energy": "F 85%", "motion": "stretches La–F"}, {"frequency_cm-1": 247, "symmetry": "Ag", "relative_intensity": null, "raman_active": true, "kinetic_energy": "F 85%", "motion": "stretches La–F"}, {"frequency_cm-1": 261, "symmetry": "B2g", "relative_intensity": null, "raman_active": true, "kinetic_energy": "F 90%"}, {"frequency_cm-1": 263, "symmetry": "Au", "relative_intensity": null, "raman_active": false, "kinetic_energy": "F 96%", "motion": "stretches La–F"}, {"frequency_cm-1": 263, "symmetry": "B3u (∥ a)", "relative_intensity": 0, "raman_active": false, "kinetic_energy": "F 99%"}, {"frequency_cm-1": 263, "symmetry": "B2u (∥ b)", "relative_intensity": 27, "raman_active": false, "kinetic_energy": "F 96%", "motion": "stretches La–F"}, {"frequency_cm-1": 265, "symmetry": "B3g", "relative_intensity": null, "raman_active": true, "kinetic_energy": "F 96%", "motion": "stretches La–F"}, {"frequency_cm-1": 265, "symmetry": "B1g", "relative_intensity": null, "raman_active": true, "kinetic_energy": "F 96%", "motion": "stretches La–F"}, {"frequency_cm-1": 266, "symmetry": "B1u (∥ c)", "relative_intensity": 41, "raman_active": false, "kinetic_energy": "F 91%", "motion": "stretches La–F"}, {"frequency_cm-1": 274, "symmetry": "Ag", "relative_intensity": null, "raman_active": true, "kinetic_energy": "F 100%", "motion": "stretches La–F"}, {"frequency_cm-1": 275, "symmetry": "B2g", "relative_intensity": null, "raman_active": true, "kinetic_energy": "F 100%", "motion": "stretches La–F"}, {"frequency_cm-1": 275, "symmetry": "B3u (∥ a)", "relative_intensity": 2, "raman_active": false, "kinetic_energy": "F 98%"}, {"frequency_cm-1": 278, "symmetry": "B1u (∥ c)", "relative_intensity": 21, "raman_active": false, "kinetic_energy": "F 97%", "motion": "stretches La–F"}, {"frequency_cm-1": 286, "symmetry": "B3u (∥ a)", "relative_intensity": 33, "raman_active": false, "kinetic_energy": "F 96%", "motion": "stretches La–F"}, {"frequency_cm-1": 292, "symmetry": "B1u (∥ c)", "relative_intensity": 28, "raman_active": false, "kinetic_energy": "F 84%, La 16%"}, {"frequency_cm-1": 296, "symmetry": "Ag", "relative_intensity": null, "raman_active": true, "kinetic_energy": "F 94%", "motion": "stretches La–F"}, {"frequency_cm-1": 299, "symmetry": "B1u (∥ c)", "relative_intensity": 18, "raman_active": false, "kinetic_energy": "F 93%", "motion": "stretches La–F"}, {"frequency_cm-1": 300, "symmetry": "B1g", "relative_intensity": null, "raman_active": true, "kinetic_energy": "F 100%", "motion": "stretches La–F"}, {"frequency_cm-1": 300, "symmetry": "B3g", "relative_intensity": null, "raman_active": true, "kinetic_energy": "F 100%", "motion": "stretches La–F"}, {"frequency_cm-1": 306, "symmetry": "B2g", "relative_intensity": null, "raman_active": true, "kinetic_energy": "F 97%", "motion": "stretches La–F"}, {"frequency_cm-1": 318, "symmetry": "Ag", "relative_intensity": null, "raman_active": true, "kinetic_energy": "F 97%", "motion": "stretches La–F"}, {"frequency_cm-1": 320, "symmetry": "B2g", "relative_intensity": null, "raman_active": true, "kinetic_energy": "F 96%", "motion": "stretches La–F"}, {"frequency_cm-1": 384, "symmetry": "Ag", "relative_intensity": null, "raman_active": true, "kinetic_energy": "F 90%", "motion": "stretches La–F"}, {"frequency_cm-1": 394, "symmetry": "B2g", "relative_intensity": null, "raman_active": true, "kinetic_energy": "F 88%", "motion": "stretches La–F"}, {"frequency_cm-1": 397, "symmetry": "B3u (∥ a)", "relative_intensity": 0, "raman_active": false, "kinetic_energy": "F 97%", "motion": "stretches La–F"}, {"frequency_cm-1": 400, "symmetry": "B1u (∥ c)", "relative_intensity": 0, "raman_active": false, "kinetic_energy": "F 100%", "motion": "stretches La–F"}, {"frequency_cm-1": 403, "symmetry": "B3u (∥ a)", "relative_intensity": 0, "raman_active": false, "kinetic_energy": "F 77%, La 23%", "motion": "stretches La–F"}]}, "structure": {"cell": {"a": 6.466, "b": 3.858, "c": 16.136}, "sites": [["Rb", "4c", 0.2237, 0.25, 0.2009], ["La", "4c", 0.2519, 0.25, 0.9413], ["F", "4c", 0.0957, 0.25, 0.8108], ["F", "4c", 0.1085, 0.25, 0.3692], ["F", "4c", 0.1344, 0.25, 0.5375], ["F", "4c", 0.4997, 0.25, 0.4436]], "relaxed_in": "r²SCAN", "starting_structure": "a measured one from the Crystallography Open Database"}, "ground_state": {"method": "r²SCAN", "program": "dft", "energy_above_hull_meV_per_atom": 0, "magnetic_order": "none"}, "notes_on_the_results": {"notes": ["The second strongest line, at 190 cm⁻¹, is 90% as strong as the strongest, so a small error could make them change places.", "The Born charges, as means over directions and each element's atoms, are 1.27 for Rb, 3.87 for La and −1.28 for F. A line's dipole needn't follow from the mean Born charges, since their principal values run from −1.78 to −0.86 for F."]}, "run_times": {"this_property": ["r²SCAN DFPT Γ-point phonons, permittivity and Born charges with their ground state (24 atoms, 24 k-points, further k-points of its own for the field's response): 56 s on 16 vCPUs (AMD EPYC)."]}}